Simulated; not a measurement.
{"formula": "Y5CuAl4", "space_group": "P4/mmm", "property": "orbital make-up of the electronic states", "method": {"name": "r²SCAN, with Löwdin's projections of the states", "program": "our DFT code", "known_error": "In our tests on 61 crystals, our DFT code and VASP agreed within 0.05 eV on a centre and 1 point on a share nine times in ten, but another choice of orbitals often changes a share by 10 to 60% of itself, and typically moves a centre by 0.1 eV, or by 0.3 for an early metal's d and 0.7 for a metal's p."}, "notes": ["Our DFT code projects the states on free atoms' orbitals, made orthogonal by Löwdin's method, and our own script averages over energy, so counts and shares are approximate.", "A shell's centre is the mean energy of the middle 80% of its filled states, over all its element's atoms, and its marks are the means around their 10% and 90% points. Its count includes its share of the bonds, so a formally empty shell has one too.", "Energies are from the Fermi level, and states are counted down to −12 eV, or −17 for Y 4d and Al 3p. A shell may have gaps between its marks, so its centre is a mean and needn't be a level. Weight in a distant band can pull a mark far out, and the centre too.", "Densities of states are of both spins, and are converged to about 5%, except beside narrow peaks and in dips. Those at the Fermi level are averaged over about 0.1 eV, so beside a steep edge they take in its tail.", "The rest of the states lies in shells that aren't named, such as most elements' outer s, or in no orbital, as between the atoms. Most metals' empty p shells aren't projected on, so their neighbours' counts and shares take in part of that weight.", "The d shell of Y is wide enough to take in part of the neighbours' states, so its weight in the filled states and at the Fermi level can be too high."], "structure": {"cell": {"a": 3.552, "c": 18.19}, "sites": [["Y", "1a", 0, 0, 0], ["Y", "2g", 0, 0, 0.2028], ["Y", "2g", 0, 0, 0.407], ["Cu", "1d", 0.5, 0.5, 0.5], ["Al", "2h", 0.5, 0.5, 0.101], ["Al", "2h", 0.5, 0.5, 0.3047]], "relaxed_in": "r²SCAN", "starting_structure": "a calculated one from the Alexandria database"}, "values": {"filled_shells": {"Y 4d": {"electrons_per_atom": 2.2, "centre_eV": -2.06, "lower_mark_eV": -5.0, "upper_mark_eV": -0.4}, "Cu 3d": {"electrons_per_atom": 9.7, "centre_eV": -3.04, "lower_mark_eV": -3.3, "upper_mark_eV": -2.6}, "Al 3p": {"electrons_per_atom": 2.2, "centre_eV": -2.19, "lower_mark_eV": -4.9, "upper_mark_eV": -0.7}}, "states_at_the_fermi_level_per_eV_per_atom": 0.62, "mean_states_per_eV_per_atom_in_ranges_from_the_fermi_level": {"−1.5 to 0 eV": 0.57, "−0.3 to 0 eV": 0.47, "0 to 0.3 eV": 0.54, "0 to 1.5 eV": 0.84}, "shares_at_the_fermi_level_percent": {"Y 4d": 66, "Al 3p": 17, "Cu 3d": 5, "the rest": 11}, "states_at_the_fermi_level_per_eV_per_atom_of_its_element": {"Y 4d": 0.82, "Cu 3d": 0.3, "Al 3p": 0.27}}, "ground_state": {"method": "r²SCAN", "program": "our DFT code", "energy_above_hull_meV_per_atom": 53, "magnetic_order": "none"}, "notes_on_the_results": {"notes": ["Within 1.5 eV of the Fermi level the density of states, per eV and atom and averaged over about 0.1 eV, is highest (1.29) at +1.05 eV. Within 1.5 eV of the Fermi level it is lowest (0.41) at −0.25 eV."]}, "run_times": {"this_property": ["Our DFT code, r²SCAN single point with density of states (10 atoms, 300 k-points, 1,444-point k-mesh for the density of states): 13 s on 16 vCPUs (AMD EPYC)."]}}